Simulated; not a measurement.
{"formula": "La3SnO2", "space_group": "I4/mmm", "property": "electron–phonon coupling and superconductivity", "method": {"name": "An attempt at harmonic phonons and their coupling to the electrons by linear response in PBEsol, with spin–orbit coupling", "program": "dft", "known_error": "In our tests on 11 heavy superconductors it gave 0.4 to 3.4 times the measured transition temperatures, and typically 0.8 times."}, "notes": ["The second relaxation has no spin–orbit coupling.", "It's in PBEsol since we don't run r²SCAN's linear response with spin–orbit coupling."], "structure": {"cell": {"a": 4.827, "c": 12.23}, "sites": [["La", "2a", 0, 0, 0], ["La", "4d", 0, 0.5, 0.25], ["Sn", "2b", 0, 0, 0.5], ["O", "4e", 0, 0, 0.1968]], "relaxed_in": "r²SCAN", "starting_structure": "a calculated one from the Alexandria database"}, "values": {"electron_phonon_coupling_lambda": null, "superconducting_temperature_K": null}, "ground_state": {"method": "r²SCAN", "program": "dft", "energy_above_hull_meV_per_atom": 16, "magnetic_order": "none"}, "notes_on_the_results": {"notes": ["No value is given. In PBEsol it has an imaginary harmonic phonon, of 2.3i meV at q = (0.25, 0.25, 0) in the reciprocal axes of the cell that is given. The crystal may distort, or be held by its atoms' own motion, or the functional may be wrong. A mode this small can also come from too few k-points. In that phonon, La has 68% of the atoms' mean square displacement, O 21% and Sn 11%. That displacement is 71% in the plane of a and b and 29% along c. Of the mean square motion between La and its nearest neighbours (O), 3% is along the bonds and the rest across them. The interpolated phonons have a larger imaginary one, of 3.5i meV, which may be a real instability or the interpolation's fault. There were 3 runs, in which the phonons' mesh, the k-points and the Fermi surface's mesh stood for supercells of the following widths. At 12, 35 and 94 Å, some phonons came out imaginary between the calculated wavevectors. At 14, 41 and 135 Å, the same happened. At 18, 36 and 109 Å, a calculated phonon was imaginary, at 2.3i meV. For the linear response, the crystal was first relaxed again in PBEsol, where its volume is 3.5% smaller."]}, "run_times": {"this_property": ["PBEsol single point, 2 runs (6 atoms): 2 s (75 k-points) and 5 s (800 k-points) on 4 vCPUs (AMD EPYC).", "PBEsol relaxation (6 atoms, 256 k-points, 5 steps): 11 s on 4 vCPUs (Intel Xeon).", "PBEsol+SOC DFPT electron–phonon coupling with its ground state, Boltzmann resistivity and Eliashberg equations, completed despite an imaginary phonon, 3 runs (6 atoms): from 41 min (243 k-points, 9-point q-mesh, 4,608-point fine k- and q-mesh) to 99 min (432 k-points, 16-point q-mesh, 16,000-point fine k- and q-mesh) on 60 vCPUs (AMD EPYC), summing to 3.4 h.", "Together these used 203 vCPU-hours."]}}